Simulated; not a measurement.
{"formula": "Mg2VWO6", "space_group": "P2_1/c", "property": "orbital make-up of the electronic states", "method": {"name": "r²SCAN+U (U = 1 eV on V and 3 eV on W), with Löwdin's projections of the states", "program": "our DFT code", "known_error": "In our tests on eleven compounds of Cr to Ni, VASP's U, which acts on other orbitals than our DFT code's, gave the d states 1 to 9 points more of the valence edge, in one made the lowest empty state another band's, and moved the d states' centre up by up to 0.4 eV and the anion's p down by up to 0.6 in the five where those were compared, while another choice of orbitals often changes a share by 10 to 60% of itself."}, "notes": ["Our DFT code projects the states on free atoms' orbitals, made orthogonal by Löwdin's method, and our own script averages over energy, so counts and shares are approximate.", "A shell's centre is the mean energy of the middle 80% of its filled states, over all its element's atoms, and its marks are the means around their 10% and 90% points. Its count includes its share of the bonds, so a formally empty shell has one too.", "What a shell has below the lowest energy that is counted, as in the 2s bands of N, O and F, is left out, so its count can be short.", "Energies are from the valence-band top, and states are counted down to −12 eV. A shell may have gaps between its marks, so its centre is a mean and needn't be a level. Weight in a distant band can pull a mark far out, and the centre too.", "The U lowers the filled states of the shell that it acts on and raises the empty ones, so these figures depend on its size.", "The shares of the highest filled and the lowest empty state are means over any states that are degenerate with them. Those within 0.3 eV can differ, since a flatter band nearby can outweigh that state.", "The rest of the states lies in shells that aren't named, such as most elements' outer s, or in no orbital, as between the atoms. Most metals' empty p shells aren't projected on, so their neighbours' counts and shares take in part of that weight.", "These states are calculated without spin–orbit coupling, which would split W 5d.", "The remaining notes are on the crystal's structure and ground state.", "The gap in r²SCAN+U may be too narrow, but a U on Mo or W can also open a gap in a crystal that is really a metal.", "The magnetic orders were compared without spin–orbit coupling, which is strong on W, and can change which is lowest.", "r²SCAN+U can choose the wrong magnetic order, or give one to a crystal that really has none."], "caution": "The crystal's structure or ground state is in some doubt; see the notes after the results.", "values": {"filled_shells": {"V 3d": {"electrons_per_atom": 3.1, "centre_eV": -2.46, "lower_mark_eV": -6.5, "upper_mark_eV": -0.2}, "W 5d": {"electrons_per_atom": 3.3, "centre_eV": -5.48, "lower_mark_eV": -7.4, "upper_mark_eV": -0.4}, "O 2p": {"electrons_per_atom": 5.1, "centre_eV": -4.58, "lower_mark_eV": -6.9, "upper_mark_eV": -2.9}}, "shares_within_0.3_eV_of_the_valence_band_top_percent": {"V 3d": 43, "O 2p": 30, "W 5d": 24, "the rest": 3}, "shares_within_0.3_eV_of_the_conduction_band_bottom_percent": {"V 3d": 71, "O 2p": 15, "W 5d": 11, "the rest": 3}, "shares_of_the_highest_filled_state_percent": {"V 3d": 43, "O 2p": 32, "W 5d": 22, "the rest": 3}, "shares_of_the_lowest_empty_state_percent": {"V 3d": 51, "W 5d": 32, "O 2p": 14, "the rest": 4}}, "structure": {"cell": {"a": 5.155, "b": 5.27, "c": 9.129, "beta": 124.25}, "sites": [["Mg", "4e", 0.2483, 0.0469, 0.7471], ["V", "2a", 0, 0, 0], ["W", "2d", 0.5, 0, 0.5], ["O", "4e", 0.1083, 0.1841, 0.4338], ["O", "4e", 0.2689, 0.6914, 0.4332], ["O", "4e", 0.3754, 0.0725, 0.2508]], "relaxed_in": "r²SCAN+U (U = 1 eV on V and 3 eV on W)", "starting_structure": "a calculated one from the Alexandria database"}, "ground_state": {"method": "r²SCAN+U", "program": "our DFT code", "energy_above_hull_meV_per_atom": 94, "magnetic_order": "antiferromagnetic"}, "notes_on_the_results": {"notes": ["The remaining notes are on the crystal's structure and ground state.", "Another structure of this formula, one from the Materials Project in space group R3, lies 17 meV per atom below the crystal.", "The lowest calculated mixture of competing phases rests on the fitted energy of W, with which that metal's compounds are usually off by 0.1 eV for each of its atoms, and seldom by over 0.3. Alloys and other metal-rich compounds of W are left out in r²SCAN+U, and one of them might lower the mixture.", "The electrons with a U may settle in several states, and this is the lowest that a search found in this cell."]}, "run_times": {"this_property": ["Our DFT code, r²SCAN+U single point with density of states (20 atoms, 100 k-points, 968-point k-mesh for the density of states, spin-polarised): 1.9 min on 16 vCPUs (AMD EPYC)."]}}